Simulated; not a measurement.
{"material": "amorphous Ge₂₈Te₄₇S₂₅", "family": "selector and phase-change alloys", "design": {"base": "Te", "second": "Ge", "second_percent": 28, "third": "S", "third_percent": 25, "fourth": null, "fourth_percent": 0}, "nominal_atomic_percent": {"Ge": 28.0, "S": 25.0, "Te": 47.0}, "method": "A learned potential (a NEP) cooled 6 melts of about 100 atoms (starting temperature 1200 K) at 0.7 K/ps, under 0.3 GPa, and another, PET-MAD, annealed them. r²SCAN+rVV10 then relaxed each glass's atoms and volume at 0 K. The melts were cooled under a load, which was chosen to bring six trial glasses near their measured densities. So fast a quench leaves more disorder than a real glass has, and the composition may really crystallise or unmix. VASP then calculated the cells in r²SCAN+rVV10 at one k-point, without spin. A cell counts as relaxed if no force is over 0.15 eV/Å. A learned potential proposes how the ions follow a strain or a field, and directions in which it slides are pinned. That can leave one cell's modulus a fifth too high. The moduli are Voigt's averages, an upper bound. Neighbours are counted within 0.4 Å of the sum of their covalent radii but not across four-membered rings, and their means are over the atoms. The mean bond length averages each kind of bond's median. The formation energy is from the elements' crystals and molecules, whose runs had their own cutoff and k-meshes, with no correction. The electrons' responses are plain r²SCAN's. The spectrum is of independent electrons on a finer mesh, with the empty bands raised by HSE06's shift. Tauc's line is fitted where α is 100,000 to 400,000 per cm. The index is at 1550 nm, from that spectrum alone. The index leaves out the defects' absorption, below the Tauc gap or under 0.25 eV in r²SCAN. A nearly gapless cell's index can be a fifth from the others'.", "check_against_measurements": {"summary": "Against measurements on chalcogenide films and glasses, this method's mean error, and its root-mean-square error in a change, were: density 3% low and 4% (32 cases, and 1 with no value); Young's modulus 14% low and 20% (32 cases); index 7% high and 11% (18 cases); dielectric constant κ 4% high and 24% (8 cases, and 2 with no value); Tauc gap 22% low and 29% (27 cases). Over amorphous materials of all sorts, they were 1% high and 2% for 50 bond lengths, and 1% high and 13% for 53 coordination numbers. Between like materials the Tauc gap did no better than predicting no change. There were too few cases to judge dielectric constant κ. No formation energy or thermal conductivity was compared.", "properties": {"density": {"bar": "met", "least_change_taken_as_resolved": "10%"}, "Young's modulus": {"bar": "missed, with an error in a change of 20%, against a bar of 13% and 44% for predicting no change", "least_change_taken_as_resolved": "22%"}, "refractive index": {"bar": "missed, with an error in a change of 11%, against a bar of 3.5% and 22% for predicting no change", "least_change_taken_as_resolved": "13%"}, "mean bond length": {"bar": "missed, with an error in a change of 2.7% among films, against a bar of 2% and 22% for predicting no change", "least_change_taken_as_resolved": "4%"}, "mean coordination number": {"bar": "missed, with an error in a change of 13% (15% among films), against a bar of 10% and 69% for predicting no change", "least_change_taken_as_resolved": "17%"}}, "failed": {"Tauc gap, between like materials": "an error in a change of 29%, against a bar of 9% and 24% for predicting no change"}}, "remarks": ["Tauc's line is fitted to the cells' mean r²SCAN spectrum of independent electrons, raised by that much, where α is 100,000 to 400,000 cm⁻¹."], "density_g_per_cm3": {"mean": 4.634, "standard_error": 0.016, "cells": 6}, "youngs_modulus_gpa": {"mean": 20.724, "standard_error": 0.372, "cells": 6}, "refractive_index": {"mean": 3.386, "standard_error": 0.05, "cells": 4}, "static_dielectric_constant": {"mean": 15.122, "standard_error": 0.374, "cells": 2}, "tauc_gap_ev": {"mean": 0.835, "standard_error": 0.032, "cells": 4}, "mean_coordination": {"mean": 2.573, "standard_error": 0.007, "cells": 6}, "mean_bond_length_angstrom": {"mean": 2.508, "standard_error": 0.004, "cells": 6}, "formation_energy_ev_per_atom": {"mean": -0.067, "standard_error": 0.003, "cells": 6}, "reuss_lower_bound_on_youngs_modulus_gpa": 18.923, "neighbours": {"Ge": {"Ge": {"number": 0.19, "median_distance_angstrom": 2.496}, "S": {"number": 1.78, "median_distance_angstrom": 2.249}, "Te": {"number": 1.857, "median_distance_angstrom": 2.621}}, "S": {"Ge": {"number": 1.993, "median_distance_angstrom": 2.249}, "Te": {"number": 0.02, "median_distance_angstrom": 2.445}}, "Te": {"Ge": {"number": 1.106, "median_distance_angstrom": 2.621}, "Te": {"number": 1.007, "median_distance_angstrom": 2.805}}}, "spectrum": {"note": "Near and below the gap it includes the defect states that so fast a quench leaves.", "photon_energy_ev": [0.3, 0.8, 1.3, 1.8, 2.3, 2.8, 3.3, 3.8], "epsilon_2": [0.0, 0.102, 2.686, 6.759, 8.866, 9.774, 9.302, 8.759]}, "notes_on_the_results": {"remarks": ["Cell 1 gave no response to a field. The electrons didn't reach self-consistency.", "Cell 2 gave no response to a field. The electrons didn't reach self-consistency.", "HSE06's highest filled and lowest empty levels at Γ, which may be a defect's, lie 1.14, 1.23, 0.79, 1.09 eV apart in the cells. It puts the six levels on each side of the gap 0.41 eV further apart, on average, than r²SCAN does.", "The cells' own indices are 3.357, 3.325, 3.530, 3.327, and those cells' mean density is 4.628 g/cm³."]}, "run_times": ["melt and quench on a learned NEP in LAMMPS, and an anneal on PET-MAD-S 1.6, 6 runs (100 atoms): 782 to 1,679 s each on 4 vCPUs (AMD EPYC, Intel Xeon).", "r²SCAN+rVV10 relaxation in VASP, 6 runs (100 atoms): 668 to 4,033 s each on 16 vCPUs (AMD EPYC).", "r²SCAN response to a field in VASP, with no result, 2 runs: 8,132 to 12,681 s each on 16 vCPUs (AMD EPYC).", "r²SCAN+rVV10 elastic constants in VASP, 6 runs (100 atoms): 1,230 to 1,555 s each on 16 vCPUs (AMD EPYC, Intel Xeon).", "HSE06 levels in VASP, 4 runs (100 atoms): 163 to 272 s each on 16 vCPUs (AMD EPYC).", "r²SCAN optical spectrum in VASP, 4 runs (100 atoms): 901 to 1,140 s each on 16 vCPUs (AMD EPYC).", "r²SCAN response to a field in VASP, 2 runs (100 atoms): 3,683 to 4,173 s each on 16 vCPUs (AMD EPYC).", "r²SCAN+rVV10 force constants in VASP, 2 runs (100 atoms): 810 to 1,158 s each on 16 vCPUs (AMD EPYC)."]}